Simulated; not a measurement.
{"formula": "Ta2Ni4Zn3", "space_group": "P-3m1", "property": "electric field gradients and quadrupole couplings", "method": {"name": "r²SCAN", "program": "our DFT code", "known_error": "In our tests on 74 crystals, 83 quadrupole couplings of various elements lay typically 10% from the measured ones, and within 25% four times in five, though small ones can be far off."}, "notes": ["The gradients are for atoms at rest. Vzz is the tensor's principal value of largest size. A coupling is the size of eQVzz/h, for the isotope's tabulated quadrupole moment Q (Stone, IAEA, INDC(NDS)-0833, 2021). A site's number counts its element's sites in the structure's order.", "Spin–orbit coupling is left out, which can move the gradients at and beside Ta. In our tests it moved some heavy elements' by next to nothing, and Bi's in Bi₂Se₃ by over half."], "caution": "Some of these results are doubtful; see the notes after them.", "values": {"sites": {"Ta": {"Vzz_1e21_V_per_m2": 4.69, "asymmetry": 0.0, "isotope": "181Ta", "quadrupole_coupling_size_MHz": 360, "highest_NQR_line_MHz": 77.1}, "Ni1": {"Vzz_1e21_V_per_m2": 0.62, "asymmetry": 0.0, "isotope": "61Ni", "quadrupole_coupling_size_MHz": 2.44, "highest_NQR_line_MHz": 1.22}, "Ni2": {"Vzz_1e21_V_per_m2": 0.9, "asymmetry": 0.0, "isotope": "61Ni", "quadrupole_coupling_size_MHz": 3.51, "highest_NQR_line_MHz": 1.75}, "Zn1": {"Vzz_1e21_V_per_m2": 1.77, "asymmetry": 0.0, "Vzz_axis": "along c (towards a neighbouring Ni)", "isotope": "67Zn", "quadrupole_coupling_size_MHz": 5.22, "highest_NQR_line_MHz": 1.57}, "Zn2": {"Vzz_1e21_V_per_m2": 0.03}}}, "structure": {"cell": {"a": 4.155, "c": 7.791}, "sites": [["Ta", "2d", "1/3", "2/3", 0.2178], ["Ni", "2c", 0, 0, 0.3431], ["Ni", "2d", "1/3", "2/3", 0.8962], ["Zn", "1a", 0, 0, 0], ["Zn", "2d", "1/3", "2/3", 0.5719]], "relaxed_in": "r²SCAN", "starting_structure": "a calculated one from the Alexandria database"}, "ground_state": {"method": "r²SCAN", "program": "our DFT code", "energy_above_hull_meV_per_atom": 78, "magnetic_order": "none"}, "notes_on_the_results": {"notes": ["At Zn2, a coarser mesh of k-points changes the gradient by 21%.", "The gradient at Ni1 and Ni2 is less sure than the known error says. In our repeats of gradients over 0.3 × 10²¹ V/m² that passed our other checks, our DFT code's and VASP's sizes differed by over a quarter at 17 of 48 sites of Ni and 12 of 44 of Ir, against 4% of all others.", "At Ta, Ni1 and Ni2, a coarser mesh of k-points may change the gradient by up to a quarter, or by 0.04 × 10²¹ V/m² where it is small.", "At Zn2 the asymmetry comes out as 0.00, with Vzz along c (along its bonds to Ni and Ta), and 67Zn's coupling and highest NQR line as 0.09 and 0.027 MHz. Only Vzz is given as a value, and it shows only that the gradient is near zero, since in a metal so small a one may be mostly the k-mesh's noise."]}, "run_times": {"this_property": ["Our DFT code, r²SCAN single point with electric field gradients, 2 runs (9 atoms): 15 s (1,800 k-points) and 30 s (4,400 k-points) on 16 vCPUs (AMD EPYC)."]}}